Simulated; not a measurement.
{"formula": "TaNi2Ir", "space_group": "P4/mmm", "property": "Bader charges", "method": {"name": "r²SCAN, with Bader's analysis of the density", "program": "our DFT code", "known_error": "In our tests on over 100 crystals, our DFT code's and VASP's mean charges of an element differed by 0.01 e in the median, and by about 0.3 e at most, in perchlorates, where our DFT code's match a calculation with all the electrons."}, "notes": ["A Bader charge is not an oxidation state: in a salt it's usually smaller, and in an alloy it also counts how the atoms share the space.", "Our own script averages the atoms' charges, and gives any maximum of the density on a bond between two like atoms of a non-metal or metalloid to those atoms.", "Electrons between the atoms, as in an electride, count as an atom's unless the density has a maximum there.", "The values leave out spin–orbit coupling."], "caution": "The crystal's structure or ground state is in some doubt; see the notes after the results.", "structure": {"cell": {"a": 3.72, "c": 3.775}, "sites": [["Ta", "1a", 0, 0, 0], ["Ni", "2e", 0, 0.5, 0.5], ["Ir", "1c", 0.5, 0.5, 0]], "relaxed_in": "r²SCAN", "starting_structure": "a calculated one from the Alexandria database"}, "values": {"mean_charges_e": {"Ta": 1.53, "Ni": -0.21, "Ir": -1.11}, "mean_basin_volumes_Å3": {"Ta": 12.0, "Ni": 11.3, "Ir": 17.7}}, "ground_state": {"method": "r²SCAN", "program": "our DFT code", "energy_above_hull_meV_per_atom": 27, "magnetic_order": "none"}, "notes_on_the_results": {"notes": ["The remaining notes are on the crystal's structure and ground state.", "The crystal lies 27 meV per atom above another structure of this formula, one from OQMD in space group Cmcm."]}, "run_times": {"this_property": ["Our DFT code, r²SCAN single point with Bader charges (4 atoms, 3,888 k-points): 14 s on 4 vCPUs (AMD EPYC)."]}}